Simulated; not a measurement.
{"formula": "SbAs3Se6", "space_group": "P2_1/m", "property": "surface energy and band edges", "of": {"face": "(0 0 1)", "terminations": ["Se, with AsSe at 0.85 Å beneath it as cut", "Se, with As at 0.77 Å beneath it as cut"]}, "method": {"name": "r²SCAN+rVV10 on a slab, with HSE06 for the band edges that are marked so", "program": "dft", "known_error": "In our tests on ten faces, ionisation energies were on average 0.4 eV off in HSE06 and 0.8 in r²SCAN, and up to 1.1 and 1.7 too low (MgO), and seven faces' affinities 0.3 and 0.4 eV off on average, and up to 0.9 and 1.2; the surface energy is untested."}, "notes": ["The band edges are the crystal's own, and leave out the face's states in the gap, which either side may hold.", "Layers, chains or molecules can stay where the learned potential left them, with forces under the limit, so the outer atoms' moves are unsure.", "The cut breaks no bond between nearest neighbours.", "The slab's two sides differ, so its energy and stress are their means, and any pair of numbers is in the order of the terminations.", "The slab is bare and stoichiometric. A learned potential (PET-OMat) chose its cut and starting positions, from which r²SCAN+rVV10 relaxed it, with its middle held. A reconstruction may have been missed.", "The values leave out spin–orbit coupling.", "The remaining notes are on the crystal's structure and ground state.", "Without spin–orbit coupling, a narrow gap in r²SCAN+rVV10 of a compound of Sb, Te, Hg or Tl can be too wide as well as too narrow."], "values": {"mean_surface_energy_J_per_m2": 0.2, "ionisation_energy_eV": [5.01, 5.15], "electron_affinity_eV": [4.38, 4.52], "ionisation_energy_hse06_eV": [5.17, 5.31], "electron_affinity_hse06_eV": [4.23, 4.36], "empty_surface_states_below_conduction_bottom_eV": 0.18, "mean_tensile_surface_stress_averaged_over_directions_N_per_m": 0.2, "outer_atoms_move_out_from_slab_middle_A": [{"Se": 0.06}, {"Se": -0.06}]}, "structure": {"cell": {"a": 11.642, "b": 3.809, "c": 12.126, "beta": 107.32}, "sites": [["Sb", "2e", 0.1679, 0.25, 0.4781], ["As", "2e", 0.3645, 0.25, 0.947], ["As", "2e", 0.5882, 0.25, 0.6299], ["As", "2e", 0.9143, 0.25, 0.1488], ["Se", "2e", 0.14, 0.25, 0.9928], ["Se", "2e", 0.2532, 0.25, 0.2959], ["Se", "2e", 0.5602, 0.25, 0.8944], ["Se", "2e", 0.6041, 0.25, 0.437], ["Se", "2e", 0.7385, 0.25, 0.2149], ["Se", "2e", 0.984, 0.25, 0.6312]], "relaxed_in": "r²SCAN+rVV10", "starting_structure": "a calculated one from the Alexandria database", "slab": {"atoms": 40, "thickness_A": 23.2, "surface_cell": {"a": 3.81, "b": 11.64, "gamma": 90.0}}}, "ground_state": {"method": "r²SCAN+rVV10", "program": "dft", "energy_above_hull_meV_per_atom": 27, "magnetic_order": "none"}, "run_times": {"this_property": ["The learned potential PET-OMat, first guess at the structure, which DFT may not use (20 atoms): 8 s on 4 vCPUs (Intel Xeon).", "The learned potential PET-OMat, screening and relaxations of candidate slabs, 3 runs (at most 128 atoms): from 98 s (1 face) to 9.5 min (12 faces) on 16 vCPUs, summing to 13 min.", "r²SCAN+rVV10 single point, 9 runs (cell with vacuum): from 7 s (40 atoms, 5 k-points) to 1.9 min (60 atoms, 16 k-points) on 16 vCPUs, summing to 7.8 min.", "r²SCAN+rVV10 single point, 5 runs (20 atoms): from 25 s (72 k-points) to 82 s (64 k-points) on 4 vCPUs, summing to 4.4 min.", "r²SCAN+rVV10 relaxation in a fixed cell (20 atoms, 12 k-points, cell with vacuum, 8 steps): 2.8 min on 4 vCPUs (Intel Xeon Platinum 8488C).", "r²SCAN+rVV10 relaxation in a fixed cell, 5 runs (cell with vacuum): from 49 s (40 atoms, 6 k-points, 8 steps) to 5.3 min (40 atoms, 12 k-points, 9 steps) on 16 vCPUs (Intel Xeon), summing to 12 min.", "r²SCAN+rVV10 single point with band energies, 5 runs: from 6 s (20 atoms, 42 k-points, bands at 1 k-point) to 2.8 min (60 atoms, 16 k-points, bands at 21 k-points, cell with vacuum) on 16 vCPUs, summing to 5.8 min.", "HSE06 single point with band energies (20 atoms, 36 k-points, bands at 5 k-points): 29 s on 32 vCPUs (AMD EPYC).", "HSE06 single point, 3 runs (cell with vacuum): from 93 s (40 atoms, 5 k-points) to 6.2 min (40 atoms, 10 k-points) on 16 vCPUs (Intel Xeon), summing to 10 min.", "Together these used 14 vCPU-hours.", "These runs were for 3 cuts of its faces together."]}}